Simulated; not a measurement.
{"formula": "BiMgCoO5", "space_group": "P2_1/c", "property": "relaxed structure and formation energy", "method": {"name": "r²SCAN+U (U = 2.3 eV on Co)", "program": "dft", "known_error": "On oxides and halides with a U in our tests, it missed measured formation enthalpies by 0.03 eV per atom and volumes by 1% on average. Its competing phases and elements may have used any of our builds. Put on one zero, their energies agreed within 0.13 meV per atom in nine of ten, but about one magnetic run in fifty ended in another state."}, "notes": ["The values with spin–orbit coupling rest on a further run, with no atom moved and the spins started along c. All the others leave it out. In our tests on four compounds of Pb, formation energies lay 0.12 eV per atom below measured enthalpies on average without the coupling, and 0.03 below with it.", "The hull is built from a list of measured and predicted phases of these elements, in the same method. Most of those were relaxed by a learned potential and then loosely by DFT, which in a few left the potential's cell as it was.", "The energies of the metals with a U, and of O₂, F₂ and Cl₂, each have a shift that is fitted to measured formation enthalpies.", "A label such as O1 counts that element's sites, in the structure's order.", "The formation energy is relative to rhombohedral Bi, hcp Mg, Co's fitted energy and O₂'s fitted energy.", "In our tests on oxides, the gap in r²SCAN with a U missed measured ones by 0.5 eV on average, and was about as often too wide as too narrow.", "r²SCAN+U can choose the wrong magnetic order, or give one to a crystal that really has none."], "caution": "Some of these results are doubtful; see the notes after them.", "structure": {"cell": {"a": 5.273, "b": 10.361, "c": 8.253, "beta": 110.11}, "sites": [["Bi", "4e", 0.0328, 0.1061, 0.1564], ["Mg", "4e", 0.463, 0.0894, 0.8323], ["Co", "4e", 0.137, 0.6162, 0.948], ["O", "4e", 0.1844, 0.2084, 0.6865], ["O", "4e", 0.1574, 0.5534, 0.1629], ["O", "4e", 0.2428, 0.042, 0.9908], ["O", "4e", 0.3025, 0.5338, 0.8118], ["O", "4e", 0.2925, 0.718, 0.5022]], "relaxed_in": "r²SCAN+U (U = 2.3 eV on Co)", "before_relaxation": {"source": "a calculated one from the Materials Project", "space_group": "P2_1/c", "cell": {"a": 5.352, "b": 10.553, "c": 8.283, "beta": 110.44}, "sites": [["Bi", "4e", 0.0279, 0.1053, 0.1566], ["Mg", "4e", 0.455, 0.0858, 0.8244], ["Co", "4e", 0.1576, 0.6235, 0.9569], ["O", "4e", 0.1684, 0.2042, 0.6762], ["O", "4e", 0.1788, 0.5588, 0.1683], ["O", "4e", 0.2464, 0.0416, 0.9936], ["O", "4e", 0.3002, 0.536, 0.8168], ["O", "4e", 0.3068, 0.7155, 0.5072]]}}, "values": {"formation_energy_eV_per_atom": -1.493, "energy_above_hull_meV_per_atom": 121, "band_gap_eV": 1.18, "gap_is_direct": false, "least_direct_gap_eV": 1.31, "density_g_per_cm3": 5.84, "volume_Å3_per_atom": 13.23, "magnetic_order": "antiferromagnetic", "kind_of_order_is_decided_in_this_method": false, "net_moment_μB_per_formula_unit": 0.0, "formation_energy_with_spin_orbit_eV_per_atom": -1.436, "band_gap_with_spin_orbit_eV": 1.21, "dimensions_of_bonding": 3, "is_polar": false, "nearest_neighbours_Å": {"Co–O": 1.85, "Mg–O": 1.98, "Bi–O": 2.06}, "neighbours": {"Bi": "6 O at 2.06 to 2.17 Å", "Mg": "6 O at 1.98 to 2.28 Å [MgO₆ octahedron, uneven bonds, angles 78 to 107°]", "Co": "5 O (4 at 1.85 to 1.93 and 1 at 2.31 Å) [distorted CoO₅ trigonal bipyramid]", "O1, O4 and O5": "1 Co at 1.85 to 1.93 Å, 1 Mg at 1.98 to 2.07 Å and 1 Bi at 2.06 to 2.13 Å", "O2": "2 Co at 1.86 and 2.31 Å, 1 Bi at 2.14 Å and 1 Mg at 2.28 Å", "O3": "2 Mg at 2.08 and 2.20 Å and 2 Bi at 2.14 and 2.17 Å"}, "shortest_distances_of_other_pairs_Å": {"Bi–Co": 3.05, "Co–Co": 3.08, "Mg–Co": 3.23, "Mg–Mg": 3.24, "Bi–Mg": 3.27, "Bi–Bi": 3.32}, "lowest_mixture_of_other_formulas": [{"formula": "Bi2MgO6", "space_group": "P4_2/mnm", "share_of_atoms": 0.562, "formation_energy_eV_per_atom": -1.486, "structure_is_from": "the Materials Project"}, {"formula": "MgCo2O4", "space_group": "Fd-3m", "share_of_atoms": 0.438, "formation_energy_eV_per_atom": -1.78, "structure_is_from": "the Materials Project"}], "energy_above_that_mixture_meV_per_atom": 121}, "notes_on_the_results": {"notes": ["DFT reaches this structure both by itself and after a learned potential has taken the relaxation's first steps. No distortion of lower symmetry was looked for, except any that an order of spins or orbitals brings, so the crystal may be unstable against one.", "Through its 6 O, Bi shares edges with 1 Bi, 3 Mg and 2 Co, and corners with 2 Mg and 1 Co. Through its 6 O, Mg shares edges with 3 Bi, 1 Mg and 1 Co, and corners with 2 Bi and 3 Co. Through its 5 O, Co shares edges with 2 Bi, 1 Mg and 1 Co, and corners with 1 Bi and 3 Mg.", "No other structure of this formula was found to lie lower.", "Occupations of the d shells' natural orbitals, out of 1 for each spin, with U = 2.3 eV on Co: Co, majority 1.00 × 2, 0.99 × 3 and minority 0.97, 0.33, 0.28, 0.21, 0.16.", "The electrons with a U may settle in several states, and this is the lowest that a search found in this cell.", "The band gap is indirect, from the zone-boundary point k = (0.5, 0, −0.5) to Γ. The least direct gap lies at Γ. Here k is in the reciprocal axes of the conventional cell."]}, "run_times": {"relaxation_and_ground_state": ["The learned potential PET-OMat, first guess at the structure, which DFT may not use (32 atoms): 16 s on 4 vCPUs (AMD EPYC).", "r²SCAN+U single point, 24 runs: from 9 s (32 atoms, 12 k-points, spin-polarised, light settings) to 52 s (32 atoms, 108 k-points, spin-polarised) on 16 vCPUs, summing to 8.0 min.", "r²SCAN+U single point (32 atoms, 24 k-points, light settings): 25 s on 4 vCPUs (AMD EPYC).", "r²SCAN+U search for the lowest filling of the orbitals, 3 runs (32 atoms, 6 k-points, spin-polarised, light settings): 46 s to 3.0 min each on 4 vCPUs, summing to 6.2 min.", "r²SCAN+U relaxation, 4 runs (32 atoms): from 14 s (48 k-points, 2 steps) to 43 s (48 k-points, spin-polarised, 7 steps) on 16 vCPUs (AMD EPYC), summing to 1.7 min.", "r²SCAN+U single point with band energies, 4 runs (32 atoms, spin-polarised): from 20 s (20 k-points, bands at 18 k-points) to 82 s (108 k-points, bands at 106 k-points) on 16 vCPUs (AMD EPYC), summing to 3.5 min.", "r²SCAN+U+SOC single point with band energies (32 atoms, 20 k-points, bands at 18 k-points): 64 s on 16 vCPUs (AMD EPYC).", "Together these used 4.2 vCPU-hours."]}}